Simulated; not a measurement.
{"formula": "C6H6CdINO3", "space_group": "P-1", "property": "Seebeck coefficient against doping and temperature", "of": {"carriers": "electrons"}, "method": {"name": "Boltzmann equation at a constant relaxation time, on r²SCAN's bands with spin–orbit coupling and without rVV10", "program": "The DFT code and BoltzTraP2 26.3.1", "known_error": "In our only tests with gaps over 1 eV in r²SCAN, on three oxides and TiCoSb, whose gaps reach 2.2 eV, it fell short of all 14 measured coefficients, typically by a third. Our checks add no k-points between the lines that a note describes, so a value can occasionally be off by several times what they show, above all where many bands cross near an edge, as in a supercell."}, "notes": ["Each mass is that of one parabolic band with as many electrons and the same conductivity or Seebeck coefficient.", "While one sign of carrier conducts, the coefficient depends on how the relaxation time changes with energy, and not on its length. The second set of values has scattering in proportion to the density of states, which in doped crystals missed measurements by more, nearly always falling short, and sometimes had the wrong sign.", "The highest power factor is sought among the dopings of 10¹⁷ to 10²¹ per cm³ that give the coefficient the carriers' own sign, and leave the Fermi level within 0.5 eV of the gap.", "Doping only moves the Fermi level in the static crystal's bands, which is crude at 10²¹ per cm³. Phonon drag and polarons are left out, and whether the crystal can be so doped or so heated isn't calculated.", "The remaining notes are on the crystal's structure and ground state.", "The gap in r²SCAN+rVV10 is typically 20 to 30% too narrow, by our tests.", "With spin–orbit coupling a gap in r²SCAN+rVV10 is usually too narrow, so it needn't be nearer the real one than the gap without."], "caution": "Some of these results are doubtful; see the notes after them.", "values": {"net_doping_per_cm3": [1e+18, 1e+19, 1e+20, 1e+21], "seebeck_coefficient_microvolt_per_K": {"300 K": [-690, -492, -293, -94], "600 K": [-732, -533, -334, -130], "900 K": [-755, -556, -357, -155]}, "seebeck_coefficient_with_scattering_by_density_of_states_microvolt_per_K": {"300 K": [-670, -471, -272, -75], "600 K": [-720, -521, -323, -122], "900 K": [-748, -550, -351, -151]}, "seebeck_coefficient_by_axis_microvolt_per_K": {"best conducting": {"300 K": [-701, -502, -304, -108], "600 K": [-744, -546, -347, -145], "900 K": [-767, -568, -370, -168]}, "second": {"300 K": [-671, -473, -273, -66], "600 K": [-705, -507, -307, -97], "900 K": [-725, -527, -327, -120]}, "third": {"300 K": [-751, -552, -352, -129], "600 K": [-749, -551, -351, -135], "900 K": [-765, -567, -367, -162]}}, "conductivity_over_relaxation_time_1e18_per_ohm_m_s": {"300 K": [0.0039, 0.039, 0.39, 3.1], "600 K": [0.0026, 0.026, 0.25, 2.1], "900 K": [0.0019, 0.019, 0.18, 1.6]}, "conductivity_over_relaxation_time_by_axis_1e18_per_ohm_m_s": {"best conducting": {"300 K": [0.0069, 0.069, 0.68, 5.9], "600 K": [0.005, 0.05, 0.49, 4.3], "900 K": [0.0038, 0.038, 0.38, 3.4]}, "second": {"300 K": [0.0047, 0.047, 0.45, 3.2], "600 K": [0.0026, 0.026, 0.25, 1.8], "900 K": [0.0016, 0.016, 0.16, 1.2]}, "third": {"300 K": [0.00024, 0.0024, 0.025, 0.29], "600 K": [0.00022, 0.0022, 0.022, 0.2], "900 K": [0.00017, 0.0017, 0.016, 0.14]}}, "fermi_level_above_the_conduction_band_bottom_eV": {"300 K": [-0.16, -0.1, -0.04, 0.04], "600 K": [-0.36, -0.25, -0.12, 0.01], "900 K": [-0.58, -0.4, -0.22, -0.03]}, "conductivity_mass_in_electron_masses": {"300 K": [7.2, 7.2, 7.3, 9.0], "600 K": [11, 11, 11, 13], "900 K": [15, 15, 15, 18]}, "seebeck_mass_in_electron_masses": {"300 K": [4.6, 4.6, 4.5, 3.3], "600 K": [3.2, 3.2, 3.1, 2.5], "900 K": [2.5, 2.5, 2.5, 2.1]}, "highest_power_factor_over_relaxation_time_1e10_W_per_m_K2_s": {"300 K": 4.4, "600 K": 4.4, "900 K": 4.1}, "doping_at_that_power_factor_per_cm3": {"300 K": 3e+20, "600 K": 5e+20, "900 K": 6e+20}, "seebeck_coefficient_at_that_power_factor_microvolt_per_K": {"300 K": -187, "600 K": -196, "900 K": -200}, "gap_of_these_bands_eV": 3.33}, "structure": {"cell": {"a": 7.363, "b": 7.991, "c": 8.86, "alpha": 104.05, "beta": 93.16, "gamma": 114.25}, "sites": [["N", "2i", 0.2124, 0.3476, 0.1998], ["H", "2i", 0.1553, 0.2045, 0.3699], ["H", "2i", 0.2699, 0.4706, 0.0179], ["H", "2i", 0.2897, 0.9255, 0.9436], ["H", "2i", 0.3254, 0.2036, 0.8434], ["H", "2i", 0.3631, 0.1194, 0.5264], ["H", "2i", 0.3854, 0.322, 0.6205], ["Cd", "2i", 0.2009, 0.614, 0.361], ["C", "2i", 0.1949, 0.2001, 0.2532], ["C", "2i", 0.2116, 0.8888, 0.2318], ["C", "2i", 0.2234, 0.0462, 0.1651], ["C", "2i", 0.2583, 0.3476, 0.0554], ["C", "2i", 0.2687, 0.0454, 0.0145], ["C", "2i", 0.2873, 0.1987, 0.9592], ["O", "2i", 0.1959, 0.735, 0.1412], ["O", "2i", 0.2191, 0.9169, 0.3809], ["O", "2i", 0.4451, 0.2332, 0.6173], ["I", "2i", 0.245, 0.5766, 0.6741]], "relaxed_in": "r²SCAN+rVV10", "starting_structure": "a measured one from the Crystallography Open Database"}, "ground_state": {"method": "r²SCAN+rVV10", "program": "dft", "energy_above_hull_meV_per_atom": 163, "magnetic_order": "none"}, "notes_on_the_results": {"notes": ["The electrons are so heavy that they may hop rather than move in bands, which the calculation assumes.", "The bands have a gap of 3.33 eV, against a gap of 3.46 eV without spin–orbit coupling.", "Within 0.3 eV of their bottom, the conduction bands have minima at the zone-boundary point k = (0, 0, 0.5) (one valley) and at the zone-boundary point k = (0, 0.5, 0) (one valley, 0.18 eV higher). Here k is in the reciprocal axes of the conventional cell. Valleys with a barrier of under 15 meV between them count as one. Where two bands cross, the interpolation can make the crossing look like a valley.", "The sums count the calculated bands' states within 1.2 eV of the band edges, with BoltzTraP2's limit on the Fermi function's argument (fd._FD_XMAX) set to 60. For the second set, our script finds the mean squared velocity at each energy in bins of 0.005 meV, on up to eight randomly shifted k-meshes.", "BoltzTraP2 interpolated the bands from 388 k-points that symmetry leaves distinct, and misses further points near the edges by about 1 meV. The crystal's lattice planes lie up to 8.5 Å apart, so each k-point near a band edge was put on a line of 16 across the zone, at right angles to those planes. As a check, the sums were repeated with lines of half as many, and with a Fourier series that is smoother from one line to the next, each time with other random shifts. That changes the given tables of Seebeck coefficients and conductivities by 1% or less, with a coefficient's size taken as at least 86 μV/K and at most 500.", "The values without an axis are for grains of all orientations side by side. In so low a symmetry the axes are the conductivity's principal ones, which are found anew at each doping and temperature. It can conduct under 5% as well along the third as it does at best, so the coefficient there is of little use."]}, "run_times": {"this_property": ["r²SCAN single point, 2 runs (36 atoms): 9 s (3×3×3 k-mesh) and 12 s (96 k-points) on 16 vCPUs (AMD EPYC).", "r²SCAN single point with band energies, 2 runs (36 atoms, 3×3×3 k-mesh): 14 s (bands at 51 k-points) and 23 s (bands at 106 k-points) on 16 vCPUs (AMD EPYC).", "r²SCAN+SOC single point with band energies, 2 runs (36 atoms, 3×3×3 k-mesh): 58 s (bands at 50 k-points) and 60 s (bands at 40 k-points) on 16 vCPUs (Intel Xeon).", "r²SCAN+SOC single point with band energies, 2 runs (36 atoms, 3×3×3 k-mesh, bands at 172 k-points): 3.3 to 4.2 min each on 16 vCPUs (Intel Xeon).", "BoltzTraP2, band interpolation and Boltzmann transport, 3 runs (36 atoms, 12 bands): from 15 s (196 irreducible k-points) to 19 s (388 irreducible k-points) on 4 vCPUs (Intel Xeon), summing to 50 s.", "BoltzTraP2, band interpolation and search for valleys (36 atoms, 12 bands, 50 irreducible k-points): 2 s on 4 vCPUs (Intel Xeon).", "Together these used 2.8 vCPU-hours."]}}